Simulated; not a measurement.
{"subject": "a clean grain boundary", "material": "Nb (bcc)", "boundary": "Σ17 (334)[1-10] symmetric tilt boundary", "method": "Plane-wave PAW DFT in our DFT code, at 0 K, without vibrations or spin–orbit coupling. The cell is a periodic bicrystal of 46 atoms, with two equivalent boundaries about 13 Å apart. r²SCAN relaxed its atoms (to 0.01 eV/Å, from a shaken start in place of the program's test for saddles) and its third vector, with the other two held at r²SCAN's bulk lattice. The boundary's energy is the bicrystal's excess over the perfect crystal, on the same k-points in the plane. The work of separation is the energy to part one boundary into two faces in the same repeat, so it has no plastic work and no larger reconstruction. The faces are as the cut leaves them, and may keep part of the boundary. r²SCAN relaxed the faces on a coarser mesh, and their energy is on the bicrystal's. The values in PBEsol and RPBE are single points on r²SCAN's structures, scaled evenly to each method's own bulk volume. The bicrystal's mesh has 110 k-points, a Gaussian smearing of 0.15 eV is extrapolated to none, and the smooth cutoff's middle is 450 eV in r²SCAN, 450 eV in PBEsol and 450 eV in RPBE. The search for lower electronic states was on for these energies.", "search": "Potentials only proposed the structures. 2,179 trials, many with annealing, varied the grains' slide and the boundary's number of atoms, in repeats of up to 2 coincidence cells. Most ran on the learned potential NEP89, and the learned potential PET-MAD ranked the best. The first two searches, which were independent, ended on the same energy. r²SCAN relaxed 5 candidates, and this is the lowest that ended soundly, or the simplest within 0.003 J/m² plus 0.7% of it. The cut is the weakest that the potential found among 29 flat and wavy ones.", "lab_check": "This sort missed its lab check, of clean boundaries in metals. The median of three of our higher-energy boundaries stood for a polycrystal. The energies were measured hot, and ours are at 0 K. Works of separation are unchecked.", "our_tests": "These are of samples from all our crystals. Of 62 boundaries searched again, about three times as long and from other seeds, 4 fell by 3 to 5% in energy and no other by over 1%. In 30, grains 1.7 times as thick changed the energy by 1.3% on average (at most 6.5%), and the excess volume by 0.03 Å (10% of its mean). Relaxing 13 again, with no symmetry and the program's own tolerances and test for saddles, left 12 within 0.5%, while one grain of the other transformed. On six, VASP's r²SCAN was within 3% of our DFT code's in the work of separation, and in the energy within 4%, or 0.003 J/m² for a twin of 0.02.", "geometry": {"relation": "The upper grain is the lower one turned by 180° about the boundary's normal.", "disorientation_deg": 61.9, "lower_grain's_directions": {"x": "[1-10]", "y": "[22-3]"}, "r²SCAN_lattice_constants_A": [3.303, 3.303, 3.303], "in_series": ["symmetric tilt about [1-10], at 93.4° (the tilt angle, which is 0° on (001))"]}, "boundary_energy_J_m2": {"r²SCAN": 1.122, "PBEsol": 1.196, "RPBE": 1.075}, "work_of_separation_J_m2": {"r²SCAN": 3.94, "PBEsol": 4.12, "RPBE": 3.37}, "agreement": "The methods agree on the sign of the boundary's energy, and span 11% of r²SCAN's value. The methods agree on the sign of the work of separation, and span 19% of r²SCAN's value.", "r²SCAN_plain_faces": {"about": "r²SCAN relaxed the perfect crystal's slab, 14 Å thick or more and in its smallest repeat, at the flat cut on this plane that the potential found weakest. Where the grains' planes differ, it's the mean of their two slabs. The work to those faces is the work of that cleaving less the boundary's energy.", "work_of_cleaving_the_perfect_crystal_J_m2": 5.08, "work_of_separation_to_those_faces_J_m2": 3.96}, "r²SCAN_form": {"about": "A bond joins atoms within 3.99 Å. An atom is disturbed if its nearest shells, of twelve or more atoms, lie, as a root mean square, over a tenth of the shortest bond from their places in either grain. A hole's radius is the distance from its middle to the nearest nucleus. Counts are for one boundary.", "excess_volume_A3_per_A2": 0.08, "repeat_in_coincidence_cells": 1, "repeat's_area_A2": 31.8, "the_boundary's_plane_is": "no mirror or glide plane", "disturbed_atoms_per_nm2": 31.4, "net_bonds_missing_per_nm2": 0.0, "bonds_cut_in_separation_per_nm2": 62.9, "shortest_distances_A": {"bicrystal": {"Nb–Nb": 2.51}, "bulk": {"Nb–Nb": 2.86}}, "roomiest_hole's_radius_A": {"bicrystal": 2.11, "bulk": 1.85}}, "r²SCAN_sites": {"about": "The 12 most disturbed of the boundary's unlike sites, and then the bulk's.", "columns": ["element", "height_over_the_boundary_A", "in_each_repeat", "bonds", "shortest_bond_A", "mean_bond_A", "voronoi_volume_A3", "bader_charge_e"], "rows": [["Nb", 0.19, 1, 13, 2.51, 3.05, 17.0, -0.21], ["Nb", -2.22, 1, 12, 2.51, 2.93, 16.8, -0.21], ["Nb", 0.81, 1, 15, 2.66, 3.18, 19.5, 0.05], ["Nb", 0.46, 1, 14, 2.66, 3.06, 18.0, 0.04], ["Nb", -1.13, 1, 14, 2.68, 3.11, 19.5, 0.09], ["Nb", -0.83, 1, 14, 2.69, 3.06, 18.1, 0.01], ["Nb", 1.83, 1, 13, 2.69, 2.98, 17.5, -0.04], ["Nb", 1.96, 1, 15, 2.83, 3.13, 18.9, 0.14], ["Nb", -2.35, 1, 14, 2.74, 3.08, 18.1, -0.07], ["Nb", -2.93, 1, 16, 2.74, 3.23, 19.4, 0.08], ["Nb", 2.85, 1, 14, 2.65, 3.06, 17.6, -0.06], ["Nb", -3.56, 1, 14, 2.79, 3.04, 18.0, 0.09], ["Nb", "bulk", null, 14, 2.86, 3.05, 18.0, 0.0]]}, "r²SCAN_other_forms": [{"repeat_in_coincidence_cells": 2, "boundary_energy_J_m2": 1.154, "excess_volume_A3_per_A2": 0.1}, {"repeat_in_coincidence_cells": 2, "boundary_energy_J_m2": 1.169, "excess_volume_A3_per_A2": 0.12}], "r²SCAN_structure": {"about": "The relaxed bicrystal, in Cartesian Å. One boundary lies at z = 13.11, and the other at about 0.", "cell": [[4.672, 0.0, 0.0], [2.336, 6.81, 0.0], [0.0, 0.0, 26.225]], "atoms": ["Nb 4.67 5.88 0.19", "Nb 2.34 1.79 0.46", "Nb 2.34 4.43 0.81", "Nb 4.67 0.35 1.83", "Nb 4.67 3.17 1.96", "Nb 4.67 5.92 2.85", "Nb 2.34 1.98 3.27", "Nb 2.34 4.70 3.88", "Nb 4.67 0.75 4.49", "Nb 4.67 3.52 4.98", "Nb 4.67 6.31 5.61", "Nb 2.34 2.34 6.10", "Nb 2.34 5.09 6.74", "Nb 4.67 1.14 7.24", "Nb 4.67 3.88 7.89", "Nb 4.67 6.73 8.32", "Nb 2.34 2.73 9.03", "Nb 2.34 5.48 9.56", "Nb 4.67 1.61 10.18", "Nb 4.67 4.29 10.77", "Nb 2.34 0.24 10.90", "Nb 2.34 3.27 11.98", "Nb 2.34 6.08 12.28", "Nb 2.34 0.94 13.31", "Nb 4.67 5.02 13.57", "Nb 4.67 2.38 13.92", "Nb 2.34 6.46 14.94", "Nb 2.34 3.64 15.07", "Nb 2.34 0.89 15.96", "Nb 4.67 4.83 16.38", "Nb 4.67 2.11 16.99", "Nb 2.34 6.06 17.60", "Nb 2.34 3.29 18.09", "Nb 2.34 0.50 18.72", "Nb 4.67 4.47 19.21", "Nb 4.67 1.72 19.86", "Nb 2.34 5.67 20.35", "Nb 2.34 2.93 21.01", "Nb 2.34 0.08 21.43", "Nb 4.67 4.08 22.14", "Nb 4.67 1.33 22.67", "Nb 2.34 5.20 23.30", "Nb 2.34 2.52 23.88", "Nb 4.67 6.57 24.01", "Nb 4.67 3.54 25.09", "Nb 4.67 0.73 25.39"]}, "run_times": ["search for the boundary's low forms, on the learned potential NEP89 (in LAMMPS) and the learned potential PET-MAD, 2 runs: 295 to 324 s each on 16 vCPUs (AMD EPYC, Intel Xeon).", "r²SCAN relaxation of the bulk, in our DFT code (1 atoms): 16 s on 16 vCPUs (AMD EPYC).", "r²SCAN relaxation of one form of the boundary, with single points of it and of the perfect crystal, in our DFT code, 5 runs (46 to 96 atoms): 289 to 1,212 s each on 16 vCPUs (AMD EPYC, AMD EPYC 9755, Intel Xeon, Intel Xeon Platinum 8259CL).", "r²SCAN single points of the bicrystal and the perfect crystal, in our DFT code, 3 runs (46 to 94 atoms): 850 to 3,526 s each on 16 vCPUs (Intel Xeon, Intel Xeon 6975P-C).", "search for the weakest cut, on the learned potential PET-MAD (46 atoms): 43 s on 16 vCPUs (AMD EPYC).", "r²SCAN relaxation and single point of the cleaved cell, in our DFT code, 2 runs (25 to 46 atoms): 245 to 810 s each on 16 vCPUs (AMD EPYC).", "PBEsol relaxation of the bulk, in our DFT code (1 atoms): 12 s on 16 vCPUs (AMD EPYC).", "PBEsol single points of the bicrystal and the perfect crystal, in our DFT code (46 atoms): 336 s on 16 vCPUs (Intel Xeon).", "PBEsol single point of the cleaved cell, in our DFT code (46 atoms): 297 s on 16 vCPUs (Intel Xeon 6975P-C).", "RPBE relaxation of the bulk, in our DFT code (1 atoms): 12 s on 16 vCPUs (AMD EPYC).", "RPBE single points of the bicrystal and the perfect crystal, in our DFT code (46 atoms): 446 s on 16 vCPUs (Intel Xeon).", "RPBE single point of the cleaved cell, in our DFT code (46 atoms): 269 s on 16 vCPUs (Intel Xeon 6975P-C).", "search for the perfect crystal's weakest flat cut, on the learned potential PET-MAD (25 atoms): 30 s on 8 vCPUs (AMD EPYC)."]}